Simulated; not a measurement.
{"formula": "SrPtZn", "space_group": "Pnma", "property": "electric field gradients and quadrupole couplings", "method": {"name": "r²SCAN", "program": "dft", "known_error": "These runs use's own PAW data, which differ from the ground state's."}, "notes": ["The gradients are for atoms at rest. Vzz is the tensor's principal value of largest size. A coupling is the size of eQVzz/h, for the isotope's tabulated quadrupole moment Q (Stone, IAEA, INDC(NDS)-0833, 2021).", "Spin–orbit coupling is left out, which can move the gradients at and beside Pt. In our tests it moved some heavy elements' by next to nothing, and Bi's in Bi₂Se₃ by over half.", "We haven't compared a gradient at Pt with measurement, so the known error doesn't cover it."], "caution": "Some of these results are doubtful; see the notes after them.", "values": {"sites": {"Sr": {"Vzz_1e21_V_per_m2": 2.21, "asymmetry": 0.63, "isotope": "87Sr", "quadrupole_coupling_size_MHz": 16.3, "highest_NQR_line_MHz": 2.62}, "Pt": {"Vzz_1e21_V_per_m2": 15.3, "asymmetry": 0.47, "Vzz_axis": "at 81° to its shortest bond (to Zn)"}, "Zn": {"Vzz_1e21_V_per_m2": 3.0, "asymmetry": 0.23, "isotope": "67Zn", "quadrupole_coupling_size_MHz": 8.84, "highest_NQR_line_MHz": 2.62}}}, "structure": {"cell": {"a": 7.448, "b": 4.502, "c": 7.785}, "sites": [["Sr", "4c", 0.0085, 0.25, 0.1935], ["Pt", "4c", 0.2978, 0.25, 0.903], ["Zn", "4c", 0.1652, 0.25, 0.5794]], "relaxed_in": "r²SCAN", "starting_structure": "a calculated one from the Materials Cloud three-dimensional crystals database, as copied in the data set Massive Atomic Diversity"}, "ground_state": {"method": "r²SCAN", "program": "dft", "energy_above_hull_meV_per_atom": 6, "magnetic_order": "none"}, "notes_on_the_results": {"notes": ["By Löwdin's projections in the DFT code, Pt's d orbitals hold 9.30 electrons, and dxy + dx²−y² − (dxz + dyz)/2 − dz² is 0.00, with z along the axis of Vzz. These counts move charge from anions to cations, so they compare only between sites with like neighbours, and to about 0.03 electron. A positive imbalance makes Vzz more positive, but uneven p orbitals, which aren't counted, often outweigh it.", "The gradient at Pt is what is left of large parts that cancel.", "At Sr and Zn, a coarser mesh of k-points may change the gradient by up to a quarter, or by 0.04 × 10²¹ V/m² where it is small.", "The remaining notes are on the crystal's structure and ground state.", "The crystal lies 6 meV per atom above another structure of this formula, one from Alexandria in space group P6_3/mmc."]}, "run_times": {"this_property": ["r²SCAN single point with electric field gradients (12 atoms, 672 k-points): 75 s on 4 vCPUs (Intel Xeon).", "r²SCAN single point with electric field gradients on a coarser k-mesh as a check (12 atoms, 350 k-points): 67 s on 4 vCPUs (Intel Xeon).", "r²SCAN single point (12 atoms, 350 k-points): 10 s on 16 vCPUs (AMD EPYC).", "Together these used 12 vCPU-minutes."]}}